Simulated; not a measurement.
{"formula": "AgCd2AlTe4", "space_group": "I-42m", "property": "point defect", "of": {"defect": "Cr on Al's site"}, "method": {"name": "DD-RSH-CAM supercell at one k-point, with the atoms held where r²SCAN+rVV10 left them after a search in PBEsol, and corrected for its size", "program": "Our DFT code for the hybrid's energies, with VASP 6.6.1 for the search and the defect's orbitals, our DFT code for the band gap and the permittivities, and pydefect 0.10.1 for the correction", "known_error": "Only four levels of V to Ni in semiconductors were checked, which were 0.5 eV from measured ones on average and up to 1.2. Those checks against measurement, and any on this hybrid's levels in the notes, took its energies from VASP, and weren't repeated with our DFT code's, which are used here."}, "notes": ["Charges from +3 to −3 were calculated, in a supercell of 48 atoms whose images lie 11.9 Å apart. There, at one mean-value k-point, away from Γ, VASP relaxed 37 defect structures with PBEsol, and then, with r²SCAN+rVV10, the best at each charge that the defect held. A relaxation stops, often at its first step in the second functional, once it is predicted to gain under 4 meV more in the first or 8 meV in the second, and that gain is counted. One that runs out of steps may have up to 50 meV left. The size correction (after Kumagai and Oba) uses a static permittivity of 9.9 to 10.2 by axis.", "Where Cr has a partly filled d or f shell, its levels are less sure, since its structures and spins are r²SCAN's, and a hybrid too can misplace such a shell.", "Only the nearest neighbours are listed, so longer bonds may be left out.", "The remaining notes are on the crystal's structure and ground state.", "r²SCAN+rVV10 puts Cu's and Ag's filled d levels too high, so such a compound's gap is typically 0.6 to 1.1 eV too narrow, and can close.", "With spin–orbit coupling a gap in r²SCAN+rVV10 is usually too narrow, so it needn't be nearer the real one than the gap without."], "caution": "Some of these results are doubtful; see the notes after them.", "values": {"host_band_gap_eV": 2.23, "stable_charges": [0, -1], "transition_levels": [{"charges": "0/-1", "above_valence_band_eV": 0.56, "below_conduction_band_eV": 1.66}]}, "structure": {"cell": {"a": 6.43, "c": 12.526}, "sites": [["Ag", "2a", 0, 0, 0], ["Cd", "4d", 0, 0.5, 0.25], ["Al", "2b", 0, 0, 0.5], ["Te", "8i", 0.2391, 0.2391, 0.3825]], "relaxed_in": "r²SCAN+rVV10", "starting_structure": "a calculated one, made by putting other elements into a structure from the Materials Project or the Crystallography Open Database and relaxing it with the learned potential PET-OMat"}, "ground_state": {"method": "r²SCAN+rVV10", "program": "our DFT code", "energy_above_hull_meV_per_atom": 1, "magnetic_order": "none"}, "notes_on_the_results": {"notes": ["VASP then ran DD-RSH-CAM on four of the defect's structures and on the perfect cell, with the atoms held. Those are the states that were stable in r²SCAN or might become so, and the hybrid hasn't tested any other charge. The valence-band top is the perfect cell's highest level, moved by r²SCAN's step from its k-point to the true top, and the gap of 2.2 eV is DD-RSH-CAM's by our DFT code. These values leave out spin–orbit coupling, which narrows the ground state's gap by 0.20 eV. DD-RSH-CAM's share of exact exchange falls from 100% at short range to 13% at long range, which is the inverse of the crystal's electronic permittivity, and is half way between at 0.4 Å. Our DFT code then ran each of VASP's DD-RSH-CAM supercells again, with its own PAW files, starting from VASP's spins, and sought no other spin. The hybrid's energies and forces, the potentials for its size corrections and the perfect cell's levels are all our DFT code's. VASP's runs give only the shapes and heights of the defect's orbitals, which decide whether a state counts, and the atoms' shares of the spin.", "As the Fermi level rises through the gap, the defect's charge goes from 0 to −1. (0/−1) lies 0.56 eV above the valence-band top and 1.66 eV below the conduction-band bottom. No positive state was found to be stable in the gap (though the crossing (+1/0) lies only 0.03 eV inside the valence band).", "Counting from the valence-band top, the study from r²SCAN+rVV10's energies, in HSE06's gap of 1.8 eV, has (+1/0) at 0.35 eV; (0/−1) at 1.05 eV. That puts (+1/0) 1.47 eV and (0/−1) 0.78 eV below HSE06's conduction-band bottom.", "At a charge of 0, with three unpaired electrons and 80% of the atoms' spin on one Cr, it has 4 Te at 2.64 Å, where Al had 4 Te at 2.63 Å. At a charge of −1, with four unpaired electrons and 96% of the atoms' spin on one Cr, it has 4 Te at 2.67 to 2.70 Å, where Al had 4 Te at 2.63 Å.", "At a charge of +1, DD-RSH-CAM leaves a force of 0.8 eV/Å, net of any in the perfect cell, on an atom of a localised state that misses being stable by 0.03 eV, so that state might gain up to some tenths of an eV by relaxing."]}, "run_times": {"this_property": ["Our DFT code, r²SCAN DFPT permittivity and Born charges with their ground state (8 atoms, 5×5×5 k-mesh, further k-points of its own for the field's response): 2.3 min on 4 vCPUs (Intel Xeon 6975P-C).", "Our DFT code, RPA@r²SCAN dielectric matrix at one q-point with its ground state (8 atoms, 4 k-points, 1,080 empty bands, 150 eV screening cutoff): 22 s on 16 vCPUs (AMD EPYC).", "Our DFT code, DD-RSH-CAM single point (8 atoms, 75 k-points): 68 s on 16 vCPUs (Intel Xeon).", "Our DFT code, DD-RSH-CAM's screened stand-in single point with band energies (8 atoms, 75 k-points, bands at 1 k-point): 83 s on 16 vCPUs (AMD EPYC).", "Our DFT code, r²SCAN single point, 2 runs (8 atoms): 5 s (32 k-points) and 8 s (147 k-points) on 4 vCPUs.", "Our DFT code, r²SCAN single point with band energies, 3 runs (8 atoms): from 6 s (32 k-points, bands at 3 k-points) to 9 s (75 k-points, bands at 4 k-points) on 4 vCPUs, summing to 24 s.", "Our DFT code, HSE06 single point with band energies (8 atoms, 75 k-points, bands at 1 k-point): 62 s on 16 vCPUs (AMD EPYC).", "Our DFT code, r²SCAN DFPT Γ-point phonons, permittivity and Born charges with their ground state (8 atoms, 5×5×5 k-mesh, further k-points of its own for the field's response): 63 s on 16 vCPUs (AMD EPYC).", "pydefect, finite-size charge corrections, 44 runs: 2 to 4 s each on 4 vCPUs, summing to 1.9 min.", "Our DFT code, DD-RSH-CAM single point of a supercell, 5 runs (48 atoms, 1 k-point): from 12 min to 41 min (both of those: spin-polarised) on 4 vCPUs (Intel Xeon), summing to 2.1 h.", "Its runs, timed or not, include those on the perfect crystal, and the semilocal search for the defect's structures."]}}